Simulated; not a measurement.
{"formula": "RbNa2SbF6", "space_group": "R3", "property": "electric field gradients and quadrupole couplings", "method": {"name": "r²SCAN", "program": "dft", "known_error": "In our tests on 74 crystals, 83 quadrupole couplings of various elements lay typically 10% from the measured ones, and within 25% four times in five, though small ones can be far off."}, "notes": ["The gradients are for atoms at rest. Vzz is the tensor's principal value of largest size. A coupling is the size of eQVzz/h, for the isotope's tabulated quadrupole moment Q (Stone, IAEA, INDC(NDS)-0833, 2021). A site's number counts its element's sites in the structure's order.", "Spin–orbit coupling is left out, which can move the gradients at and beside Sb. In our tests it moved some heavy elements' by next to nothing, and Bi's in Bi₂Se₃ by over half.", "The remaining notes are on the crystal's structure and ground state.", "The gap of a halide in r²SCAN is typically 25 to 35% too narrow, by our tests."], "values": {"sites": {"Rb": {"Vzz_1e21_V_per_m2": 2.1, "asymmetry": 0.0, "isotope": "87Rb", "quadrupole_coupling_size_MHz": 6.79, "highest_NQR_line_MHz": 3.4}, "Na1": {"Vzz_1e21_V_per_m2": 1.41, "asymmetry": 0.0, "isotope": "23Na", "quadrupole_coupling_size_MHz": 3.54, "highest_NQR_line_MHz": 1.77}, "Na2": {"Vzz_1e21_V_per_m2": 0.043, "asymmetry": 0.0, "isotope": "23Na", "quadrupole_coupling_size_MHz": 0.108, "highest_NQR_line_MHz": 0.054}, "Sb": {"Vzz_1e21_V_per_m2": -24.0, "asymmetry": 0.0, "Vzz_axis": "along c", "isotope": "121Sb", "quadrupole_coupling_size_MHz": 315, "highest_NQR_line_MHz": 94.5}, "F1": {"Vzz_1e21_V_per_m2": 4.15, "asymmetry": 0.42}, "F2": {"Vzz_1e21_V_per_m2": 10.2, "asymmetry": 0.14}}}, "structure": {"cell": {"a": 6.178, "c": 14.504}, "sites": [["Rb", "3a", 0, 0, 0], ["Na", "3a", 0, 0, 0.2337], ["Na", "3a", 0, 0, 0.7501], ["Sb", "3a", 0, 0, 0.5256], ["F", "9b", 0.0067, 0.3705, 0.4902], ["F", "9b", 0.1222, 0.7186, 0.2897]], "relaxed_in": "r²SCAN", "starting_structure": "a calculated one from the Alexandria database"}, "ground_state": {"method": "r²SCAN", "program": "dft", "energy_above_hull_meV_per_atom": 41, "magnetic_order": "none"}, "notes_on_the_results": {"notes": ["By Löwdin's projections, Sb's p orbital along the axis of Vzz holds 0.63 electrons, and the two across it 0.45 each on average. These counts move charge from anions to cations, so they compare only between sites with like neighbours, and to about 0.03 electron. In our tests an imbalance of under 0.2 electron followed the gradient poorly."]}, "run_times": {"this_property": ["r²SCAN single point with electric field gradients (10 atoms, 6×6×6 k-mesh): 22 s on 4 vCPUs (Intel Xeon).", "r²SCAN single point (10 atoms, 6×6×6 k-mesh): 25 s on 4 vCPUs (Intel Xeon).", "Together these used 3.1 vCPU-minutes."]}}